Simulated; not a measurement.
{"formula": "RbKCO3", "space_group": "C2/c", "property": "orbital make-up of the electronic states", "method": {"name": "r²SCAN, with Löwdin's projections of the states", "program": "our DFT code", "known_error": "In our tests on 61 crystals, our DFT code and VASP agreed within 0.05 eV on a centre and 1 point on a share nine times in ten, but another choice of orbitals often changes a share by 10 to 60% of itself, and typically moves a centre by 0.1 eV, or by 0.3 for an early metal's d and 0.7 for a metal's p."}, "notes": ["Our DFT code projects the states on free atoms' orbitals, made orthogonal by Löwdin's method, and our own script averages over energy, so counts and shares are approximate.", "A shell's centre is the mean energy of the middle 80% of its filled states, over all its element's atoms, and its marks are the means around their 10% and 90% points. Its count includes its share of the bonds, so a formally empty shell has one too.", "What a shell has below the lowest energy that is counted, as in the 2s bands of N, O and F, is left out, so its count can be short.", "Energies are from the valence-band top, and states are counted down to −12 eV, or −17 for Rb 4p and K 3p. A shell may have gaps between its marks, so its centre is a mean and needn't be a level. Weight in a distant band can pull a mark far out, and the centre too.", "The shares of the highest filled and the lowest empty state are means over any states that are degenerate with them. Those within 0.3 eV can differ, since a flatter band nearby can outweigh that state.", "These states are calculated without spin–orbit coupling, which would split Rb 4p.", "The remaining notes are on the crystal's structure and ground state.", "The gap in r²SCAN is typically 20 to 30% too narrow, by our tests."], "caution": "Some of these results are doubtful; see the notes after them.", "values": {"filled_shells": {"Rb 4p": {"electrons_per_atom": 6.0, "centre_eV": -9.57, "lower_mark_eV": -9.7, "upper_mark_eV": -9.4}, "K 3p": {"electrons_per_atom": 6.0, "centre_eV": -12.42, "lower_mark_eV": -12.7, "upper_mark_eV": -12.2}, "C 2p": {"electrons_per_atom": 1.4, "centre_eV": -5.68, "lower_mark_eV": -5.9, "upper_mark_eV": -5.5}, "O 2p": {"electrons_per_atom": 4.9, "centre_eV": -2.81, "lower_mark_eV": -6.5, "upper_mark_eV": -0.5}}, "shares_within_0.3_eV_of_the_valence_band_top_percent": {"O 2p": 98, "the rest": 2}, "shares_within_0.3_eV_of_the_conduction_band_bottom_percent": {"O 2p": 1, "the rest": 99}, "shares_of_the_highest_filled_state_percent": {"O 2p": 99, "the rest": 1}, "shares_of_the_lowest_empty_state_percent": {"the rest": 100}}, "structure": {"cell": {"a": 5.828, "b": 10.193, "c": 6.679, "beta": 97.56}, "sites": [["Rb", "4e", 0, 0.332, 0.25], ["K", "4a", 0, 0, 0], ["C", "4e", 0, 0.6654, 0.25], ["O", "4e", 0, 0.7922, 0.25], ["O", "8f", 0.1787, 0.3978, 0.705]], "relaxed_in": "r²SCAN", "starting_structure": "a calculated one, made by putting other elements into a structure from the Materials Project or the Crystallography Open Database and relaxing it with the learned potential PET-OMat"}, "ground_state": {"method": "r²SCAN", "program": "our DFT code", "energy_above_hull_meV_per_atom": 0, "magnetic_order": "none"}, "notes_on_the_results": {"notes": ["The highest energy at which Rb 4p holds most of the states is −9.44 eV, and the next band begins 1.50 eV above that. The highest energy at which K 3p holds most of the states is −12.04 eV, and the next band begins 2.20 eV above that.", "The rest of the states lies in shells that aren't named, such as most elements' outer s, or in no orbital, as between the atoms. At the conduction-band bottom it is so large that the named shells are a poor description. Most metals' empty p shells aren't projected on, so their neighbours' counts and shares take in part of that weight."]}, "run_times": {"this_property": ["Our DFT code, r²SCAN single point with density of states (12 atoms, 100 k-points, 1,089-point k-mesh for the density of states): 14 s on 16 vCPUs (AMD EPYC)."]}}